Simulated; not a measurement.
{"formula": "BiMoO4", "space_group": "Pnc2", "property": "altermagnetism and spin splitting", "method": {"name": "r²SCAN+U (U = 2.7 eV on Mo)", "program": "dft", "known_error": "Its classing of a given order agreed with a second analysis for all 137 antiferromagnets in our tests, so it is as sure as the calculated order and structure."}, "notes": ["These values belong to the calculated collinear order, which may well not be the real one, and another order would have others.", "The values leave out spin–orbit coupling.", "The remaining notes are on the crystal's structure and ground state.", "The gap in r²SCAN+U may be too narrow, but a U on Mo or W can also open a gap in a crystal that is really a metal.", "r²SCAN+U can choose the wrong magnetic order, or give one to a crystal that really has none.", "A U can give moments to a compound with one d electron that really has none, as it does the metal SrVO₃, and VO₂, whose ions really pair."], "caution": "The crystal's structure or ground state is in some doubt; see the notes after the results.", "values": {"is_altermagnet": false, "largest_spin_moment_within_a_sphere_μB": 0.47, "best_other_order_less_best_altermagnet_meV_per_magnetic_atom": -4.6}, "structure": {"cell": {"a": 5.202, "b": 5.437, "c": 5.565}, "sites": [["Bi", "2a", 0, 0, 0], ["Mo", "2b", 0.5, 0, 0.442], ["O", "4c", 0.2126, 0.1602, 0.3287], ["O", "4c", 0.3231, 0.7165, 0.1565]], "relaxed_in": "r²SCAN+U (U = 2.7 eV on Mo)", "starting_structure": "a calculated one from the Alexandria database"}, "ground_state": {"method": "r²SCAN+U", "program": "dft", "energy_above_hull_meV_per_atom": 75, "magnetic_order": "antiferromagnetic"}, "notes_on_the_results": {"notes": ["In the calculated order, spins are opposed in half of the Mo–Mo pairs at 3.89 Å and in none at 5.20 Å. The real crystal's pattern can be another.", "It isn't an altermagnet, since a translation takes one spin's atoms to the other's, which makes the two spins' bands the same at every k-point. Of the orders that were searched, the best altermagnet lies 4.6 meV per Mo higher. That compares the best order of each sort on the structure and k-points of the search's rougher runs, and so leaves out what each gains by relaxing.", "The remaining notes are on the crystal's structure and ground state.", "In its magnetic order, a distortion strains the crystal by up to 0.2% and shifts atoms by up to 0.01 Å, which is averaged out in the structure that is given."]}}